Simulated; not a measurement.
{"formula": "SrZnBi2", "space_group": "I4/mmm", "property": "Seebeck coefficient against doping and temperature", "of": {"carriers": "holes"}, "method": {"name": "Boltzmann equation at a constant relaxation time, on HSE06's bands with spin–orbit coupling, as our own script fitted them to its levels and r²SCAN's", "program": "The DFT code and BoltzTraP2 26.3.1", "known_error": "In our tests on five undoped semimetals at 300 K, it had the wrong sign in two, and missed the measured coefficients by 8 to 79 μV/K, while it gave another, Fe₂VAl, a false gap of about 1 eV. In later tests with the DFT code on ScAs and WSi₂, whose bands overlap by over 1 eV, it had the right signs, and missed their small coefficients by up to 7 μV/K. In our tests on 16 doped crystals with gaps under 1 eV in r²SCAN, it missed 66 measured coefficients by 20 μV/K in the median, and nine in ten by under 70."}, "notes": ["BoltzTraP2 interpolated the bands from 643 k-points that symmetry leaves distinct, and misses further points near the edges by about 7 meV.", "Each mass is that of one parabolic band with as many holes and the same conductivity or Seebeck coefficient. Those are of the holes alone, and count the undoped crystal's own among them.", "The values without an axis are for grains of all orientations side by side.", "While one sign of carrier conducts, the coefficient depends on how the relaxation time changes with energy, and not on its length. The second set of values has scattering in proportion to the density of states, which in doped crystals missed measurements by more, nearly always falling short, and sometimes had the wrong sign. Among undoped semimetals it had the measured sign in CoSi, NbP, NbAs, TaAs and ScAs, but on r²SCAN's bands not in Fe₂VAl.", "Doping only moves the Fermi level in the static crystal's bands, which is crude at 10²¹ per cm³. Phonon drag and polarons are left out, and whether the crystal can be so doped or so heated isn't calculated."], "caution": "Some of these results are doubtful; see the notes after them.", "structure": {"cell": {"a": 4.539, "c": 22.73}, "sites": [["Sr", "4e", 0, 0, 0.1188], ["Zn", "4d", 0, 0.5, 0.25], ["Bi", "4c", 0, 0.5, 0], ["Bi", "4e", 0, 0, 0.3258]], "relaxed_in": "r²SCAN+rVV10", "starting_structure": "a calculated one from the Materials Project"}, "values": {"net_doping_per_cm3": [1e+18, 1e+19, 1e+20, 1e+21], "seebeck_coefficient_microvolt_per_K": {"300 K": [-6, -2, 24, 30], "600 K": [-32, -30, -11, 47], "900 K": [-43, -42, -31, 38]}, "seebeck_coefficient_with_scattering_by_density_of_states_microvolt_per_K": {"300 K": [29, 30, 30, -2], "600 K": [-13, -12, -3, 20], "900 K": [-37, -37, -29, 21]}, "seebeck_coefficient_by_axis_microvolt_per_K": {"a": {"300 K": [-5, -2, 24, 30], "600 K": [-33, -31, -12, 47], "900 K": [-45, -43, -33, 38]}, "c": {"300 K": [-12, -10, 17, 28], "600 K": [-7, -6, 7, 43], "900 K": [4, 5, 11, 43]}}, "conductivity_over_relaxation_time_1e18_per_ohm_m_s": {"300 K": [56, 56, 60, 140], "600 K": [89, 88, 87, 130], "900 K": [120, 120, 120, 140]}, "conductivity_over_relaxation_time_by_axis_1e18_per_ohm_m_s": {"a": {"300 K": [81, 81, 87, 200], "600 K": [130, 130, 130, 190], "900 K": [180, 180, 170, 200]}, "c": {"300 K": [6.4, 6.4, 6.6, 14], "600 K": [9.0, 9.0, 9.0, 14], "900 K": [11, 11, 11, 14]}}, "undoped_seebeck_coefficient_microvolt_per_K": {"300 K": -6, "600 K": -33, "900 K": -43}, "undoped_seebeck_coefficient_with_scattering_by_density_of_states_microvolt_per_K": {"300 K": 29, "600 K": -13, "900 K": -38}, "undoped_seebeck_coefficient_by_axis_microvolt_per_K": {"a": {"300 K": -6, "600 K": -33, "900 K": -45}, "c": {"300 K": -13, "600 K": -8, "900 K": 4}}, "undoped_conductivity_over_relaxation_time_1e18_per_ohm_m_s": {"300 K": 56, "600 K": 89, "900 K": 120}, "undoped_conductivity_over_relaxation_time_by_axis_1e18_per_ohm_m_s": {"a": {"300 K": 81, "600 K": 130, "900 K": 180}, "c": {"300 K": 6.4, "600 K": 9.0, "900 K": 11}}, "undoped_carriers_of_each_sign_per_cm3": {"300 K": 1.1e+20, "600 K": 2.1e+20, "900 K": 3.4e+20}, "fermi_level_below_the_valence_band_top_eV": {"300 K": [0.07, 0.07, 0.09, 0.24], "600 K": [0.07, 0.08, 0.09, 0.23], "900 K": [0.08, 0.08, 0.09, 0.22]}, "conductivity_mass_in_electron_masses": {"300 K": [0.083, 0.084, 0.093, 0.2], "600 K": [0.13, 0.13, 0.14, 0.22], "900 K": [0.17, 0.17, 0.18, 0.24]}, "seebeck_mass_in_electron_masses": {"300 K": [0.95, 0.95, 0.9, 1.0], "600 K": [0.99, 0.99, 0.99, 0.98], "900 K": [1.0, 1.0, 1.0, 0.94]}, "highest_power_factor_over_relaxation_time_1e10_W_per_m_K2_s": {"300 K": 18, "600 K": 29, "900 K": 20}, "doping_at_that_power_factor_per_cm3": {"300 K": 4e+20, "600 K": 9e+20, "900 K": 1e+21}, "seebeck_coefficient_at_that_power_factor_microvolt_per_K": {"300 K": 46, "600 K": 48, "900 K": 38}, "overlap_of_these_bands_eV": 0.19}, "ground_state": {"method": "r²SCAN+rVV10", "program": "dft", "energy_above_hull_meV_per_atom": 18, "magnetic_order": "none"}, "notes_on_the_results": {"notes": ["The bands are r²SCAN's, corrected by a fit to HSE06's own levels at 48 k-points. Near the edges the fit misses a point that is left out of it by about 9 meV, on average.", "The bands have an overlap of 0.19 eV, against an overlap of 0.09 eV in r²SCAN with spin–orbit coupling. A narrow gap or an overlap can change much with the method, and these results with it.", "Within 0.3 eV of their top, the valence bands have maxima at a point near k = (0.19, 0.19, 0.69) (8 valleys), at a point near k = (0.19, 0.19, 0) (4 valleys), at a point near k = (0.12, 0.12, 1) (4 valleys, 0.03 eV lower), at a point near k = (0, 0, 0.62) (2 valleys, 0.18 eV lower) and further off at other points. Here k is in the reciprocal axes of the conventional cell. Valleys with a barrier of under 15 meV between them count as one.", "If the real crystal has a gap, even HSE06 may leave it too narrow or closed, since the structure was relaxed without one, which can move the bonds that set it.", "The undoped crystal's own electrons and holes change the coefficient by 10 μV/K or more up to 10²⁰ per cm³ at 300 K, up to 10²¹ at 600 K and up to 10²¹ at 900 K, and the second set's often at heavier doping and lower temperature too. Those values, of which some even have their sign reversed, hang on the overlap, and on giving electrons and holes the same relaxation time.", "The undoped values hang on the overlap, and the coefficient above all on the assumption that electrons and holes have the same relaxation time. At 300 K the two sets disagree even in its sign, so the bands alone don't settle it.", "The highest power factor is sought among the dopings of 10¹⁷ to 10²¹ per cm³ that give the coefficient the carriers' own sign, and leave the Fermi level within 0.5 eV of the overlap. At 900 K it is still rising at one of those limits. At 300, 600 and 900 K its coefficient is under 100 μV/K in size, so the carriers' own conduction of heat would leave a poor thermoelectric.", "The remaining notes are on the crystal's structure and ground state.", "Spin–orbit coupling takes the ground state's density of states at the Fermi level from 0.16 to 0.19 per eV per atom."]}, "run_times": {"this_property": ["r²SCAN single point, 2 runs (8 atoms): 7 s (49 k-points) and 18 s (512 k-points) on 4 vCPUs (AMD EPYC).", "r²SCAN single point with band energies, 3 runs (8 atoms, 243 k-points): from 20 s (bands at 40 k-points) to 23 s (bands at 87 k-points) on 4 vCPUs (AMD EPYC), summing to 65 s.", "r²SCAN single point with band energies (8 atoms, 243 k-points, bands at 313 k-points): 9 s on 16 vCPUs (AMD EPYC).", "r²SCAN+SOC single point with band energies, 10 runs (8 atoms, 243 k-points): from 15 s (bands at 20 k-points) to 49 s (bands at 132 k-points) on 16 vCPUs (AMD EPYC), summing to 4.9 min.", "Gaussian-process model of a hybrid's correction to the bands, 4 runs: 2 to 3 s each on 4 vCPUs, summing to 11 s.", "HSE06+SOC single point with band energies, 3 runs (8 atoms, 25 k-points, light settings): from 1.7 min (bands at 12 k-points) to 2.5 min (bands at 18 k-points) on 16 vCPUs (AMD EPYC), summing to 6.0 min.", "BoltzTraP2, band interpolation and Boltzmann transport (8 atoms, 7 bands, 643 irreducible k-points): 17 s on 4 vCPUs (Intel Xeon).", "BoltzTraP2, band interpolation and search for valleys (8 atoms, 7 bands, 643 irreducible k-points): 14 s on 4 vCPUs (Intel Xeon).", "Together these used 3.1 vCPU-hours."]}}